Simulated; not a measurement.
{"formula": "Sc3GaO", "space_group": "Cmcm", "property": "orbital make-up of the electronic states", "method": {"name": "r²SCAN, with Löwdin's projections of the states", "program": "our DFT code", "known_error": "In our tests on 61 crystals, our DFT code and VASP agreed within 0.05 eV on a centre and 1 point on a share nine times in ten, but another choice of orbitals often changes a share by 10 to 60% of itself, and typically moves a centre by 0.1 eV, or by 0.3 for an early metal's d and 0.7 for a metal's p."}, "notes": ["Our DFT code projects the states on free atoms' orbitals, made orthogonal by Löwdin's method, and our own script averages over energy, so counts and shares are approximate.", "A shell's centre is the mean energy of the middle 80% of its filled states, over all its element's atoms, and its marks are the means around their 10% and 90% points. Its count includes its share of the bonds, so a formally empty shell has one too.", "What a shell has below the lowest energy that is counted, as in the 2s bands of N, O and F, is left out, so its count can be short.", "Energies are from the Fermi level, and states are counted down to −12 eV, or −17 for Ga 4s. A shell may have gaps between its marks, so its centre is a mean and needn't be a level. Weight in a distant band can pull a mark far out, and the centre too.", "Densities of states are of both spins, and are converged to about 5%, except beside narrow peaks and in dips. Those at the Fermi level are averaged over about 0.1 eV, so beside a steep edge they take in its tail.", "The rest of the states lies in shells that aren't named, such as most elements' outer s, or in no orbital, as between the atoms. Most metals' empty p shells aren't projected on, so their neighbours' counts and shares take in part of that weight.", "The d shell of Sc is wide enough to take in part of the neighbours' states, so its weight in the filled states and at the Fermi level can be too high."], "values": {"filled_shells": {"Sc 3d": {"electrons_per_atom": 1.8, "centre_eV": -1.82, "lower_mark_eV": -6.5, "upper_mark_eV": -0.2}, "Ga 4s": {"electrons_per_atom": 1.3, "centre_eV": -6.49, "lower_mark_eV": -7.8, "upper_mark_eV": -4.4}, "Ga 4p": {"electrons_per_atom": 2.7, "centre_eV": -1.95, "lower_mark_eV": -4.0, "upper_mark_eV": -0.9}, "O 2p": {"electrons_per_atom": 5.0, "centre_eV": -6.46, "lower_mark_eV": -7.0, "upper_mark_eV": -5.8}}, "states_at_the_fermi_level_per_eV_per_atom": 0.63, "mean_states_per_eV_per_atom_in_ranges_from_the_fermi_level": {"−1.5 to 0 eV": 0.6, "−0.3 to 0 eV": 0.66, "0 to 0.3 eV": 0.66, "0 to 1.5 eV": 0.63}, "shares_at_the_fermi_level_percent": {"Sc 3d": 85, "Ga 4p": 7, "O 2p": 1, "Ga 4s": 1, "the rest": 7}, "states_at_the_fermi_level_per_eV_per_atom_of_its_element": {"Sc 3d": 0.9, "Ga 4s": 0.017, "Ga 4p": 0.21, "O 2p": 0.021}}, "structure": {"cell": {"a": 3.355, "b": 11.376, "c": 8.724}, "sites": [["Sc", "4c", 0, 0.0457, 0.25], ["Sc", "8f", 0, 0.3732, 0.0462], ["Ga", "4c", 0, 0.7455, 0.25], ["O", "4a", 0, 0, 0]], "relaxed_in": "r²SCAN", "starting_structure": "a calculated one from the Alexandria database"}, "ground_state": {"method": "r²SCAN", "program": "our DFT code", "energy_above_hull_meV_per_atom": 0, "magnetic_order": "none"}, "notes_on_the_results": {"notes": ["Within 1.5 eV of the Fermi level the density of states, per eV and atom and averaged over about 0.1 eV, is highest (0.91) at −0.60 eV. It stays above half of that from −1.88 to −0.43 eV, which reaches beyond those 1.5 eV. Within 1.5 eV of the Fermi level it is lowest (0.37) at −0.35 eV."]}, "run_times": {"this_property": ["Our DFT code, r²SCAN single point with density of states (10 atoms, 484 k-points, 3,200-point k-mesh for the density of states): 31 s on 16 vCPUs (AMD EPYC)."]}}